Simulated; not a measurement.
{"formula": "CsHBr2", "space_group": "I4/mcm", "property": "orbital make-up of the electronic states", "method": {"name": "r²SCAN+rVV10, with Löwdin's projections of the states", "program": "our DFT code", "known_error": "In our tests on 61 crystals, our DFT code and VASP agreed within 0.05 eV on a centre and 1 point on a share nine times in ten, but another choice of orbitals often changes a share by 10 to 60% of itself, and typically moves a centre by 0.1 eV, or by 0.3 for an early metal's d and 0.7 for a metal's p."}, "notes": ["Our DFT code projects the states on free atoms' orbitals, made orthogonal by Löwdin's method, and our own script averages over energy, so counts and shares are approximate.", "A shell's centre is the mean energy of the middle 80% of its filled states, over all its element's atoms, and its marks are the means around their 10% and 90% points. Its count includes its share of the bonds, so a formally empty shell has one too.", "Energies are from the valence-band top, and states are counted down to −12 eV, or −17 for Cs 5p and Br 4p. A shell may have gaps between its marks, so its centre is a mean and needn't be a level. Weight in a distant band can pull a mark far out, and the centre too.", "The shares of the highest filled and the lowest empty state are means over any states that are degenerate with them. Those within 0.3 eV can differ, since a flatter band nearby can outweigh that state.", "The empty d shell of Cs isn't projected on, so the other atoms' shares take in part of that weight.", "These states are calculated without spin–orbit coupling, which would split Br 4p and Cs 5p.", "The remaining notes are on the crystal's structure and ground state.", "The gap of a halide in r²SCAN+rVV10 is typically 25 to 35% too narrow, by our tests."], "caution": "Some of these results are doubtful; see the notes after them.", "structure": {"cell": {"a": 7.672, "c": 9.067}, "sites": [["Cs", "4a", 0, 0, 0.25], ["H", "4d", 0, 0.5, 0], ["Br", "8h", 0.1569, 0.6569, 0]], "relaxed_in": "r²SCAN+rVV10", "starting_structure": "a calculated one, made by putting other elements into a structure from the Materials Project or the Crystallography Open Database and relaxing it with the learned potential PET-OMat"}, "values": {"filled_shells": {"Cs 5p": {"electrons_per_atom": 6.0, "centre_eV": -6.3, "lower_mark_eV": -6.5, "upper_mark_eV": -6.1}, "H 1s": {"electrons_per_atom": 0.6, "centre_eV": -4.34, "lower_mark_eV": -4.5, "upper_mark_eV": -4.2}, "Br 4p": {"electrons_per_atom": 5.5, "centre_eV": -0.8, "lower_mark_eV": -3.3, "upper_mark_eV": -0.2}}, "shares_within_0.3_eV_of_the_valence_band_top_percent": {"Br 4p": 99, "the rest": 1}, "shares_within_0.3_eV_of_the_conduction_band_bottom_percent": {"H 1s": 4, "Br 4p": 4, "the rest": 93}, "shares_of_the_highest_filled_state_percent": {"Br 4p": 99, "the rest": 1}, "shares_of_the_lowest_empty_state_percent": {"H 1s": 3, "Br 4p": 2, "the rest": 95}}, "ground_state": {"method": "r²SCAN+rVV10", "program": "our DFT code", "energy_above_hull_meV_per_atom": 5, "magnetic_order": "none"}, "notes_on_the_results": {"notes": ["The highest energy at which Cs 5p holds most of the states is −6.11 eV, and the next band begins 1.50 eV above that.", "The rest of the states lies in shells that aren't named, such as most elements' outer s, or in no orbital, as between the atoms. At the conduction-band bottom it is so large that the named shells are a poor description. Most metals' empty p shells aren't projected on, so their neighbours' counts and shares take in part of that weight.", "The remaining notes are on the crystal's structure and ground state.", "The crystal lies 5 meV per atom above another structure of this formula, one from our own calculations in space group Pnma."]}, "run_times": {"this_property": ["Our DFT code, r²SCAN+rVV10 single point with density of states (8 atoms, 5×5×5 k-mesh, 10×10×10 k-mesh for the density of states): 10 s on 16 vCPUs (AMD EPYC)."]}}